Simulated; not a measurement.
{"formula": "Sr2PbF8", "space_group": "Cm", "property": "relaxed structure and formation energy", "method": {"name": "r²SCAN", "program": "dft", "known_error": "On oxides and halides in our tests, it missed measured formation enthalpies by 0.07 eV per atom and volumes by 1% on average. Its competing phases and elements may have used any of our builds. Put on one zero, their energies agreed within 0.13 meV per atom in nine of ten, but about one magnetic run in fifty ended in another state."}, "notes": ["A learned potential took the relaxation's first steps, and DFT finished it. No distortion of lower symmetry was looked for, except any that an order of spins or orbitals brings, so the crystal may be unstable against one.", "The values with spin–orbit coupling rest on a further run, with no atom moved. All the others leave it out. In our tests on four compounds of Pb, formation energies lay 0.12 eV per atom below measured enthalpies on average without the coupling, and 0.03 below with it.", "The hull is built from a list of measured and predicted phases of these elements, in the same method. Most of those were relaxed by a learned potential and then loosely by DFT, which in a few left the potential's cell as it was.", "Without spin–orbit coupling, which lowers free atoms of Tl, Pb, Bi and Po, the cohesive energy is too high.", "A label such as F1 counts that element's sites, in the structure's order.", "The formation energy is relative to fcc Sr (ferromagnetic in r²SCAN, unlike the real metal; the moments lower that metal by about 8 meV per Sr atom), fcc Pb and F₂ molecules.", "Our list of phases has no other structure of this formula, so none was compared.", "The gap of a halide in r²SCAN is typically 25 to 35% too narrow, by our tests."], "structure": {"cell": {"a": 6.459, "b": 14.008, "c": 4.12, "beta": 126.39}, "sites": [["Sr", "4b", 0, 0.1742, 0], ["Pb", "2a", 0.4904, 0, 0.0639], ["F", "2a", 0.1755, 0, 0.1125], ["F", "2a", 0.6464, 0, 0.6988], ["F", "4b", 0.0066, 0.2773, 0.497], ["F", "4b", 0.2782, 0.396, 0.3069], ["F", "4b", 0.2788, 0.1202, 0.7493]], "relaxed_in": "r²SCAN", "before_relaxation": {"source": "a calculated one from the Alexandria database", "space_group": "P1", "cell": {"a": 4.166, "b": 5.386, "c": 7.755, "alpha": 107.48, "beta": 104.43, "gamma": 93.14}, "sites": [["Sr", "1a", 0, 0, 0], ["Sr", "1a", 0.3501, 0.3291, 0.6912], ["Pb", "1a", 0.6022, 0.6534, 0.3416], ["F", "1a", 0.1127, 0.8053, 0.3229], ["F", "1a", 0.2364, 0.3581, 0.3573], ["F", "1a", 0.404, 0.9273, 0.7937], ["F", "1a", 0.5201, 0.7881, 0.103], ["F", "1a", 0.5957, 0.3052, 0.1253], ["F", "1a", 0.7354, 0.0475, 0.5232], ["F", "1a", 0.8257, 0.5854, 0.5971], ["F", "1a", 0.9529, 0.3938, 0.8849]]}}, "values": {"formation_energy_eV_per_atom": -3.275, "energy_above_hull_meV_per_atom": 33, "cohesive_energy_eV_per_atom": 4.5, "band_gap_eV": 3.04, "gap_is_direct": false, "least_direct_gap_eV": 3.12, "density_g_per_cm3": 5.91, "volume_Å3_per_atom": 13.64, "magnetic_order": "none", "formation_energy_with_spin_orbit_eV_per_atom": -3.248, "band_gap_with_spin_orbit_eV": 3.07, "least_direct_gap_with_spin_orbit_eV": 3.14, "dimensions_of_bonding": 3, "is_polar": true, "nearest_neighbours_Å": {"Pb–F": 2.07, "Sr–F": 2.49}, "neighbours": {"Sr": "11 F (9 at 2.49 to 2.72 and 2 at 3.06 to 3.11 Å) [1 more F at 3.43 Å]", "Pb": "7 F at 2.07 to 2.25 Å", "F1 and F4": "1 Pb at 2.09 to 2.16 Å and 2 Sr at 2.51 to 2.61 Å", "F2": "2 Pb at 2.18 and 2.25 Å (137° apart) and 2 Sr at 3.06 Å", "F3": "4 Sr at 2.49 to 2.72 Å", "F5": "1 Pb at 2.07 Å and 3 Sr (1 at 2.60, 1 at 2.66 and 1 at 3.11 Å)"}, "shortest_distances_of_other_pairs_Å": {"Sr–Sr": 3.87, "Sr–Pb": 3.88}, "lowest_mixture_of_other_formulas": [{"formula": "Sr5Pb3F22", "space_group": "P2_12_12", "share_of_atoms": 0.909, "formation_energy_eV_per_atom": -3.215, "structure_is_by_analogy": true}, {"formula": "SrF2", "space_group": "Fm-3m", "share_of_atoms": 0.091, "formation_energy_eV_per_atom": -4.24, "structure_is_from": "the Materials Project"}], "energy_above_that_mixture_meV_per_atom": 33}, "notes_on_the_results": {"notes": ["The crystal's relaxation began in space group P1 with 11 atoms in the primitive cell, and ended within 0.03 Å of the higher symmetry of space group Cm.", "Through its 11 F, Sr shares faces with 6 Sr, edges with 1 Sr and 3 Pb, and corners with 2 Sr and 2 Pb. Through its 7 F, Pb shares edges with 6 Sr, and corners with 4 Sr and 2 Pb.", "No moments survive from a start with parallel spins.", "The band gap is indirect, from a point near k = (0.38, 0.02, 0) to Γ. The least direct gap lies at Γ. Here k is in the reciprocal axes of the conventional cell."]}, "run_times": {"relaxation_and_ground_state": ["The learned potential PET-MAD, first guess at the structure, which DFT may not use (11 atoms): 17 s on 4 vCPUs (Intel Xeon).", "r²SCAN single point, 2 runs (11 atoms): 13 s (48 k-points) and 33 s (72 k-points, spin-polarised) on 4 vCPUs (Intel Xeon).", "r²SCAN relaxation, 3 runs (11 atoms): from 7 s (72 k-points, 5 steps) to 23 s (300 k-points, 2 steps) on 16 vCPUs (Intel Xeon), summing to 53 s.", "r²SCAN single point with band energies (11 atoms, 72 k-points, bands at 260 k-points): 15 s on 16 vCPUs (Intel Xeon).", "r²SCAN single point with band energies (11 atoms, 72 k-points, bands at 59 k-points): 25 s on 4 vCPUs (Intel Xeon).", "r²SCAN+SOC single point with band energies (11 atoms, 48 k-points, bands at 14 k-points): 12 s on 16 vCPUs (Intel Xeon).", "Together these used 27 vCPU-minutes."]}}